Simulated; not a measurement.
{"formula": "MgSnGeBr6", "space_group": "P4_2nm", "property": "orbital make-up of the electronic states", "method": {"name": "r²SCAN+rVV10, with Löwdin's projections of the states", "program": "our DFT code", "known_error": "In our tests on 61 crystals, our DFT code and VASP agreed within 0.05 eV on a centre and 1 point on a share nine times in ten, but another choice of orbitals often changes a share by 10 to 60% of itself, and typically moves a centre by 0.1 eV, or by 0.3 for an early metal's d and 0.7 for a metal's p."}, "notes": ["Our DFT code projects the states on free atoms' orbitals, made orthogonal by Löwdin's method, and our own script averages over energy, so counts and shares are approximate.", "A shell's centre is the mean energy of the middle 80% of its filled states, over all its element's atoms, and its marks are the means around their 10% and 90% points. Its count includes its share of the bonds, so a formally empty shell has one too.", "Energies are from the valence-band top, and states are counted down to −17 eV. A shell may have gaps between its marks, so its centre is a mean and needn't be a level. Weight in a distant band can pull a mark far out, and the centre too.", "The shares of the highest filled and the lowest empty state are means over any states that are degenerate with them. Those within 0.3 eV can differ, since a flatter band nearby can outweigh that state.", "The rest of the states lies in shells that aren't named, such as most elements' outer s, or in no orbital, as between the atoms. Most metals' empty p shells aren't projected on, so their neighbours' counts and shares take in part of that weight.", "These states are calculated without spin–orbit coupling, which would split Br 4p and Sn 5p.", "The remaining notes are on the crystal's structure and ground state.", "The gap of a halide in r²SCAN+rVV10 is typically 25 to 35% too narrow, by our tests."], "structure": {"cell": {"a": 6.663, "c": 12.413}, "sites": [["Mg", "2a", 0, 0, 0], ["Sn", "2a", 0, 0, 0.3336], ["Ge", "2a", 0, 0, 0.6673], ["Br", "4c", 0.1863, 0.1863, 0.8365], ["Br", "4c", 0.2011, 0.2011, 0.1535], ["Br", "4c", 0.2159, 0.2159, 0.5063]], "relaxed_in": "r²SCAN+rVV10", "starting_structure": "a calculated one from the Alexandria database"}, "values": {"filled_shells": {"Sn 5s": {"electrons_per_atom": 2.0, "centre_eV": -5.11, "lower_mark_eV": -7.7, "upper_mark_eV": -0.4}, "Sn 5p": {"electrons_per_atom": 1.4, "centre_eV": null, "lower_mark_eV": null, "upper_mark_eV": -2.4}, "Ge 4s": {"electrons_per_atom": 2.0, "centre_eV": -6.61, "lower_mark_eV": -9.3, "upper_mark_eV": -0.9}, "Ge 4p": {"electrons_per_atom": 1.6, "centre_eV": null, "lower_mark_eV": null, "upper_mark_eV": -2.6}, "Br 4p": {"electrons_per_atom": 5.5, "centre_eV": -2.61, "lower_mark_eV": -4.5, "upper_mark_eV": -1.2}}, "shares_within_0.3_eV_of_the_valence_band_top_percent": {"Br 4p": 67, "Sn 5s": 22, "Ge 4s": 7, "Ge 4p": 1, "the rest": 2}, "shares_within_0.3_eV_of_the_conduction_band_bottom_percent": {"Ge 4p": 43, "Sn 5p": 24, "Br 4p": 11, "the rest": 21}, "shares_of_the_highest_filled_state_percent": {"Br 4p": 67, "Sn 5s": 20, "Ge 4s": 11, "Ge 4p": 1, "the rest": 1}, "shares_of_the_lowest_empty_state_percent": {"Ge 4p": 41, "Sn 5p": 25, "Br 4p": 9, "the rest": 24}}, "ground_state": {"method": "r²SCAN+rVV10", "program": "our DFT code", "energy_above_hull_meV_per_atom": 72, "magnetic_order": "none"}, "notes_on_the_results": {"notes": ["Part of Sn 5p lies far down, among the s bands, which pull its lower mark down to −14.9 eV, and can pull its centre too, which comes out at −4.82 eV, so neither is given as a value.", "Part of Ge 4p lies far down, among the s bands, which pull its lower mark down to −14.7 eV, and can pull its centre too, which comes out at −4.88 eV, so neither is given as a value."]}, "run_times": {"this_property": ["Our DFT code, r²SCAN+rVV10 single point with density of states (18 atoms, 48 k-points, 405-point k-mesh for the density of states): 57 s on 16 vCPUs (Intel Xeon)."]}}